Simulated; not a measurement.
{"formula": "As2Te3", "space_group": "C2/m", "property": "a dopant's or impurity's charge states, levels and formation energy", "of": {"defect": "Si on Te's site", "site": ["Te", "4i", 0.2785, 0, 0.3361]}, "series": ["Guests on Te's site in As2Te3 (C2/m)", "Si on Te's site in different crystals"], "results": {"r²SCAN+rVV10": {"method": {"name": "r²SCAN+rVV10 supercell at one k-point, searched from several starting structures in PBEsol, corrected for its size, and set against HSE06's band edges, with the energies of the states that are stable or nearly so from a larger supercell of 100 atoms at four k-points", "program": "VASP 6.6.1 for the supercells and the alignment of the band edges, and our DFT code for the host's permittivities, gap in HSE06 and competing phases, with our own scripts for the search, the relaxations and the size correction", "known_error": "As it's run here, against 16 measured levels of s and p elements on a site (12 in Si or Ge), this method was 0.09 eV off on average, or 7% of the gap (34% at worst), where guessing mid-gap is 31% off. That passed our mark. It gave no value for 2 more. For impurities of all sorts it missed our pass mark in Ge, since it lacked over a fifth of the levels and it often mistook the change from one guest to another: 29 levels were 24% of the gap off on average, and mostly too high. The tests of the method as it's run here weren't blind: the calculation, and our rules for which values count, were refined after results on those cases had been seen, though nothing was fitted to them. Formation energies were checked only for 8 interstitial 3d metals in Si, and were 0.43 eV (16%) from measured ones on average, and mostly too low.", "formation_energies": "They are VASP's, all raised by 0.01 eV, which is our DFT code's difference from it on single points at a charge of −2, each with its own elements. That is because VASP's PAW files here are lighter."}, "values": {"host_band_gap_in_HSE06_eV": 0.76, "stable_charges": [0, -2], "further_charges_may_be_stable": true, "transition_levels": [{"charges": "0/-2", "above_valence_band_eV": 0.22, "below_conduction_band_eV": 0.54}], "formation_energy_with_fermi_level_at_valence_band_top_eV": {"0": 1.89, "-2": 2.33}, "formation_energy_with_fermi_level_in_mid_gap_eV": 1.57, "growth_for_these_energies": {"favours_the_defect": "most", "chemical_potentials_from_elements_at_0_K_eV": {"Si": -0.28, "Te": 0.0}, "in_equilibrium_with": ["elemental Te", "solid SiAs₂ from the Materials Project"]}}, "bader_charges": {"method": "Bader's partition of r²SCAN+rVV10's density in our DFT code, on VASP's structures and spins, in units of e. They are usually much smaller than formal charges.", "by_the_cell's_charge": {"0": {"guest": 0.56, "atom_that_it_replaces": -0.11, "nearest_neighbours": [{"element": "As", "count": 3, "mean_charge": -0.03, "in_the_perfect_crystal": 0.13}, {"element": "Te", "count": 1, "mean_charge": -0.21, "in_the_perfect_crystal": -0.11}]}, "−2": {"guest": 0.58, "atom_that_it_replaces": -0.11, "nearest_neighbours": [{"element": "As", "count": 4, "mean_charge": -0.06, "in_the_perfect_crystal": 0.15}]}}}, "second_code": {"method": "Our DFT code repeated the stable states in r²SCAN+rVV10 as single points on VASP's structures and spins, with its own PAW files and its own energies of the elements. It then searched each for a lower electronic state, with the spin free and the atoms held. The structures, the band edges, any change in a larger supercell and any hydrogen-like estimate are taken from the first calculation, so those aren't checked.", "levels_above_valence_band": {"(0/−2)": {"VASP_eV": 0.22, "dft_eV": 0.23, "difference_as_percent_of_the_gap": 1.2}}, "formation_energy_from_the_elements_in_mid_gap": {"VASP_eV": 1.28, "dft_eV": 1.29, "difference_as_percent": 0.6}, "search_by_charge": {"0": "It found no state more than 0.05 eV lower.", "−2": "It found no state more than 0.05 eV lower."}}}, "HSE06": {"method": {"name": "HSE06 supercell at one k-point, with the atoms relaxed from where r²SCAN+rVV10 left them after a search in PBEsol, and corrected for its size, with r²SCAN+rVV10's changes of energy in a larger supercell of 100 atoms at four k-points", "program": "Our DFT code, after the semilocal runs in VASP 6.6.1, with our own scripts for the search, the relaxations and the size correction", "known_error": "As it's run here, against 18 measured levels of s and p elements on a site (13 in Si or Ge), this method was 0.08 eV off on average, or 9% of the gap (36% at worst), and mostly too high, where guessing mid-gap is 32% off. That passed our mark. For impurities of all sorts it missed our pass mark in Ge, since it lacked over a fifth of the levels and it often mistook the change from one guest to another: 30 levels were 24% of the gap off on average, and mostly too high. The tests of the method as it's run here weren't blind: the calculation, and our rules for which values count, were refined after results on those cases had been seen, though nothing was fitted to them."}, "values": {"host_band_gap_eV": 0.73, "stable_charges": [0, -2], "further_charges_may_be_stable": true, "transition_levels": [{"charges": "0/-2", "above_valence_band_eV": 0.3, "below_conduction_band_eV": 0.43}]}}, "DD-RSH-CAM": {"method": {"name": "DD-RSH-CAM supercell at one k-point, with the atoms relaxed from where r²SCAN+rVV10 left them after a search in PBEsol, and corrected for its size, with r²SCAN+rVV10's changes of energy in a larger supercell of 100 atoms at four k-points", "program": "Our DFT code, after the semilocal runs in VASP 6.6.1, with our own scripts for the search, the relaxations and the size correction", "known_error": "As it's run here, against 16 measured levels of s and p elements on a site (13 in Si or Ge), this method was 0.10 eV off on average, or 10% of the gap (42% at worst), and mostly too high, where guessing mid-gap is 31% off. That passed our mark. It gave no value for 2 more. For impurities of all sorts it missed our pass mark in Ge, since it lacked over a fifth of the levels and it often mistook the change from one guest to another: 30 levels were 23% of the gap off on average, and mostly too high. The tests of the method as it's run here weren't blind: the calculation, and our rules for which values count, were refined after results on those cases had been seen, though nothing was fitted to them."}, "values": {"host_band_gap_eV": 0.6, "stable_charges": [0, -2], "further_charges_may_be_stable": true, "transition_levels": [{"charges": "0/-2", "above_valence_band_eV": 0.17, "below_conduction_band_eV": 0.44}]}}}, "formation_energy_from_the_elements_in_mid_gap": {"about": "The guest comes from its element at 0 K, and any atom that it replaces returns to its own, so no compound limits their chemical potentials. The Fermi level is in the middle of HSE06's gap, and each method has its own lowest charge there. The elements have r²SCAN's structures and magnetic orders in each method, but for weak moments and moves worth under 0.05 eV, and any change that r²SCAN found in a larger supercell is added in each. Unless it's noted otherwise, the r²SCAN and rev-vdW-DF2 values are VASP's, shifted by our DFT code's difference from it on single points in r²SCAN. The HSE06 value comes from the same code and supercells as its levels, with no dispersion forces. The rev-vdW-DF2 value comes from single points in VASP on r²SCAN's structures and spins, at each charge within 0.5 eV of the lowest in r²SCAN. HSE06's and rev-vdW-DF2's formation energies haven't been checked against measurements.", "r²SCAN+rVV10": {"program": "VASP, shifted towards our DFT code", "charge": -2, "energy_eV": 1.29}, "HSE06": {"program": "our DFT code", "charge": -2, "energy_eV": 1.26, "by_charge_with_fermi_level_at_valence_band_top_eV": {"0": 1.4, "−2": 1.99}}, "rev-vdW-DF2": {"program": "VASP, shifted towards our DFT code", "charge": -2, "energy_eV": 1.25}, "agreement": {"on_the_sign": "they agree", "spread_eV": 0.04, "spread_as_percent_of_the_mean_size": 3}}, "explaining_quantities": {"about": "These are for the first supercell, and the charges that came out stable, except those whose energy is only an estimate. Each functional relaxes from the last one's structure, and stops once it's predicted to gain under 8 meV more (16 in r²SCAN, after its first step), so distances may be a few hundredths of an Å off its own minimum, or still the last one's. One k-point can split bonds that should be equal, by as much as 6% for a soft centre in a narrow gap, and so a splitting of that size doesn't show a real distortion. A guest's move off its site may be false too. Orbitals are Kohn–Sham ones at the supercell's one k-point, which misses the band edges, and count from that functional's own valence-band top with no correction for the cell's charge, so they aren't transition levels. The nearest atoms needn't all be bonded.", "host_band_edges_on_r²SCAN+rVV10's_structure_with_the_mean_potentials_aligned": {"r²SCAN+rVV10": {"valence_band_top_eV": 0.0, "conduction_band_bottom_eV": 0.52}, "HSE06": {"valence_band_top_eV": -0.15, "conduction_band_bottom_eV": 0.61}}, "host_static_permittivity_in_r²SCAN_principal_values": [21.2, 119.8, 139.8], "r²SCAN+rVV10": {"moments_and_shares": "within VASP's atomic spheres", "nearest_atoms_of_the_replaced_atom_Å": {"As": [2.61, 2.93, 2.93]}, "by_charge": {"0": {"nearest_atoms_Å": {"As": [2.51, 2.61], "Te": [2.61]}, "guest_off_its_site_Å": 0.91, "largest_move_of_a_host_atom_Å": 1.12, "the_cell's_moment_μB": 0, "highest_filled_orbital": {"eV": -0.12, "percent_on_the_guest": 3}, "lowest_empty_orbital": {"eV": 0.57, "percent_on_the_guest": 1}}, "-2": {"nearest_atoms_Å": {"As": [2.47, 2.5, 2.54]}, "guest_off_its_site_Å": 0.2, "largest_move_of_a_host_atom_Å": 1.08, "the_cell's_moment_μB": 0, "highest_filled_orbital": {"eV": -0.07, "percent_on_the_guest": 4}, "lowest_empty_orbital": {"eV": 0.7, "percent_on_the_guest": 0}}}}, "HSE06": {"moments_and_shares": "Hirshfeld's and Voronoi's, in our DFT code", "nearest_atoms_of_the_replaced_atom_Å": {"As": [2.59, 2.92, 2.92]}, "by_charge": {"0": {"nearest_atoms_Å": {"As": [2.48, 2.58], "Te": [2.59]}, "guest_off_its_site_Å": 1.0, "largest_move_of_a_host_atom_Å": 1.21, "the_cell's_moment_μB": 0, "highest_filled_orbital": {"eV": -0.19, "percent_on_the_guest": 3}, "lowest_empty_orbital": {"eV": 0.89, "percent_on_the_guest": 2}}, "-2": {"nearest_atoms_Å": {"As": [2.48, 2.49, 2.53]}, "guest_off_its_site_Å": 0.2, "largest_move_of_a_host_atom_Å": 1.08, "the_cell's_moment_μB": 0, "highest_filled_orbital": {"eV": -0.1, "percent_on_the_guest": 6}, "lowest_empty_orbital": {"eV": 0.98, "percent_on_the_guest": 0}}}}, "DD-RSH-CAM": {"moments_and_shares": "Hirshfeld's and Voronoi's, in our DFT code", "nearest_atoms_of_the_replaced_atom_Å": {"As": [2.6, 2.93, 2.93]}, "by_charge": {"0": {"nearest_atoms_Å": {"As": [2.51, 2.62], "Te": [2.61]}, "guest_off_its_site_Å": 0.93, "largest_move_of_a_host_atom_Å": 1.15, "the_cell's_moment_μB": 0, "highest_filled_orbital": {"eV": -0.14, "percent_on_the_guest": 4}, "lowest_empty_orbital": {"eV": 0.73, "percent_on_the_guest": 2}}, "-2": {"nearest_atoms_Å": {"As": [2.49, 2.5, 2.54]}, "guest_off_its_site_Å": 0.2, "largest_move_of_a_host_atom_Å": 1.07, "the_cell's_moment_μB": 0, "highest_filled_orbital": {"eV": -0.08, "percent_on_the_guest": 6}, "lowest_empty_orbital": {"eV": 0.83, "percent_on_the_guest": 0}}}}}, "structure": {"host": {"relaxed_in": "r²SCAN+rVV10", "relaxed_by": "our DFT code", "cell": {"a": 14.613, "b": 4.022, "c": 9.989, "beta": 94.73}, "sites": [["As", "4i", 0.1175, 0, 0.4386], ["As", "4i", 0.2951, 0, 0.8586], ["Te", "4i", 0.1283, 0, 0.9679], ["Te", "4i", 0.2785, 0, 0.3361], ["Te", "4i", 0.4653, 0, 0.7121]], "starting_structure": "a measured one from the Crystallography Open Database"}, "defect_in_r²SCAN+rVV10": {"supercell_vectors_Å": [[-0.856, 0.0, 9.952], [7.307, -10.054, 0.024], [7.307, 10.054, 0.024]], "the_16_nearest_atoms_from_the_guest_by_charge_Å": {"0": [["As", -2.32, -0.59, 0.35], ["As", 1.51, -1.75, 0.99], ["As", -0.2, 1.44, -2.17], ["Te", -0.34, 1.56, 2.07], ["As", 2.31, 1.81, 1.63], ["Te", -0.5, -2.41, 2.55], ["Te", -3.07, 1.51, -1.24], ["Te", 0.35, 3.72, -0.69], ["As", -0.43, -2.62, -2.85], ["Te", 2.99, -0.43, 2.8], ["As", -2.15, 3.57, 0.2], ["Te", -3.07, -2.48, -1.39], ["Te", 2.18, 1.49, -3.48], ["Te", 4.16, -0.45, -1.28], ["Te", 0.39, -4.42, -0.69], ["As", 0.28, -0.51, 4.49]], "-2": [["As", -2.11, 0.07, 1.16], ["As", 1.39, -1.27, 1.59], ["As", -0.47, -1.77, -1.7], ["As", -0.35, 1.94, -1.59], ["Te", -0.74, -1.89, 3.03], ["As", 1.68, 2.34, 2.33], ["Te", -3.25, -1.88, -0.48], ["Te", -3.14, 2.06, -0.5], ["Te", -1.54, 0.12, -3.56], ["Te", -0.82, 2.15, 3.2], ["Te", 3.93, 0.09, -0.69], ["Te", 0.17, -4.04, -0.04], ["Te", 1.93, -1.88, -3.02], ["Te", 1.97, 2.02, -3.01], ["Te", 0.25, 4.19, 0.05], ["Te", 2.66, 0.16, 3.45]]}}}, "notes": {"on all the methods": ["Charges from 0 to −2 were calculated, in a supercell of 50 atoms whose images lie 10.0 Å apart. There, at one mean-value k-point, away from Γ, VASP relaxed 104 defect structures with PBEsol, and then, with r²SCAN+rVV10, the best at each charge that the defect held. A relaxation stops, often at its first step in the second functional, once it is predicted to gain under 4 meV more in the first or 8 meV in the second (16 after its first step), and that gain is counted. One that runs out of steps may have up to 50 meV left. The size correction (after Kumagai and Oba) uses a static permittivity of 21 to 140 by axis. Of the structures in PBEsol, 24 began from random distortions on the reported site, at charges of 0 and −2, and five of these came to no usable end. Where PBEsol left other forms near the best there, the lowest few were relaxed in r²SCAN+rVV10 too. Last, two in PBEsol began from the best structure of a nearby charge. That stage found no clearly lower state that is counted. Since the first supercell's size can decide between close structures, six more of them, at charges of 0 and −2, were relaxed in r²SCAN+rVV10 in a larger one too. No clearly lower state came of that. Each of three sites of Te had its own search through the charges. The numbers here are for the site Te2, on which the defect costs least in r²SCAN+rVV10, to within 0.05 eV, at a charge of 0.", "At a charge of 0 at least one starting structure didn't settle, or moved atoms too far out for this cell, and is left out. No run was made at a positive charge, since the search stops where PBEsol shows no level of the defect's own for more holes, so such a state isn't ruled out.", "The levels on the other sites are only for information, and are from r²SCAN+rVV10's energies in the first supercell, counted from HSE06's valence-band top. On Te3 it costs 0.17 eV more in mid-gap, and has (+2/−2) at 0.33 eV. On Te1 it costs 0.27 eV more in mid-gap, and has (+1/−1) unsettled at 0.36 eV; (−1/−2) at 0.36 eV, though that isn't settled. On Te1 the levels aren't settled, since at a charge of +2 and 0 a rearrangement reached the far half of the cell. Started from the same rearrangement, the perfect supercell gains nothing that matters in PBEsol, so the rearrangement is the defect's own, and reaches too far for this cell. So a lower state on another site may have been missed.", "Only the nearest neighbours are listed, so longer bonds may be left out.", "An element's sites are numbered in the order in which the structure lists them.", "Every value leaves out spin–orbit coupling, which in r²SCAN+rVV10 narrows the host's gap by 0.14 eV (26%).", "The host was relaxed with its symmetry kept. On a coarser k-mesh that both codes took, VASP's gap with the supercell's PAW files differs from our DFT code's in HSE06 by −0.042 eV (−5.5%), and in DD-RSH-CAM by −0.019 eV (−3.1%). The conduction-band bottom is set by our DFT code's gap, so depths below it from VASP's cells would change by as much against VASP's own.", "DD-RSH-CAM's share of exact exchange comes from the electronic permittivity in r²SCAN, and wasn't made self-consistent. Fitted to the screening in the random-phase approximation on r²SCAN's bands, its inverse range is 1.20 Å⁻¹.", "The search can still miss a lower structure. In 91 settled defects of a random sample, twelve further random starting structures at each charge that they held lowered the least energy at some Fermi level by over 0.1 eV in 11, in r²SCAN's first supercell. The median of those falls was 0.4 eV (17% of the gap), and the largest 1.9 eV. Counting unstable charges too, 27 of 424 states fell by over 0.1 eV. This record's values include no such further random structures.", "To scale any error here, 0.1 eV is 13% of this crystal's gap in HSE06. The tests and other runs of ours that the methods' notes cite mostly used earlier builds of the programs."], "on r²SCAN+rVV10": ["Aligned by the mean electrostatic potential, HSE06's valence-band top lies 0.15 eV below r²SCAN+rVV10's, and its conduction-band bottom 0.09 eV above r²SCAN+rVV10's, whose gap is 0.52 eV with the supercell's settings. Unless it is said below, a deep level stays put while those edges move, so its depth changes by that edge's shift.", "With r²SCAN+rVV10, VASP also relaxed the states that are stable or nearly so in a larger supercell, of 100 atoms whose images lie 14.6 Å apart, and corrected them likewise. That changed their energies by +0.37 eV at 0 and +0.19 eV at −2. In that cell they and the perfect crystal were last relaxed with four k-points in place of one, which by itself changed their energies by up to 0.02 eV. The results include those changes, while the structures are the first cell's. Any other charge takes the change of the nearest one that was repeated. Counting from the valence-band top, the first cell alone gave (0/−2) at 0.31 eV. A still larger cell might move the formation energy by up to as much again, either way.", "The level (0/−2) takes more than one electron at once (negative U), and there the charge −1 lies 0.22 eV higher by a hydrogen-like estimate.", "The chemical potentials rest on energies at 0 K in r²SCAN+rVV10, by our DFT code, of the elements, the host and any competing phases, each relaxed within its symmetry and searched for lower magnetic states in small cells. Those phases were picked from lists of known and predicted crystals by earlier calculations and learned potentials' estimates, so one may have been missed. Unmeasured cells that seem to be only the host with a little of the guest weren't counted."], "on HSE06": ["Our DFT code then relaxed the perfect cell and two of the defect's structures in HSE06, on the same lattice but without dispersion forces. The perfect cell's atoms moved by up to 0.03 Å, which gained 0.08 eV, and the defect's structures were given the same moves beforehand. The valence-band top and the gap of 0.73 eV are HSE06's by our DFT code for the crystal's own cell, whose atoms were relaxed likewise, but on a k-mesh and with its symmetry kept. That narrowed the gap by 0.03 eV.", "At each structure's end our DFT code searched for a lower electronic state, with the net spin free. The atoms were held in that search, so it can miss a state that is lower only once they have moved. For the states that count it found none more than 0.03 eV lower.", "With r²SCAN+rVV10, VASP also relaxed the states that are stable or nearly so in a larger supercell, of 100 atoms whose images lie 14.6 Å apart, and corrected them likewise. That changed their energies by +0.37 eV at 0 and +0.19 eV at −2. In that cell they and the perfect crystal were last relaxed with four k-points in place of one, which by itself changed their energies by up to 0.02 eV. HSE06 wasn't run in that cell, and its energies at those charges are given the same changes. Any other charge takes the change of the nearest one that was repeated.", "As the Fermi level rises through the gap, the defect's charge goes from 0 to −2. (0/−2) lies 0.30 eV above the valence-band top and 0.43 eV below the conduction-band bottom. It takes more than one electron at once (negative U), and there the charge −1 lies 0.29 eV higher by a hydrogen-like estimate. No positive state was found to be stable in the gap.", "Counting from the valence-band top, the study from r²SCAN+rVV10's energies, in HSE06's gap of 0.76 eV on r²SCAN's structure, has (0/−2) at 0.22 eV.", "The defect's own relaxation in HSE06 gained 0.09 eV at 0 and 0.04 eV at −2."], "on DD-RSH-CAM": ["Our DFT code then relaxed the perfect cell and two of the defect's structures in DD-RSH-CAM, on the same lattice but without dispersion forces. The perfect cell's atoms moved by up to 0.02 Å, which gained 0.01 eV, and the defect's structures were given the same moves beforehand. The valence-band top and the gap of 0.60 eV are DD-RSH-CAM's by our DFT code for the crystal's own cell, whose atoms were relaxed likewise, but on a k-mesh and with its symmetry kept. That hardly changed the gap. DD-RSH-CAM's share of exact exchange falls from 100% at short range to 3% at long range, which is the inverse of the crystal's electronic permittivity, and is half way between at 0.4 Å.", "At each structure's end our DFT code searched for a lower electronic state, with the net spin free. The atoms were held in that search, so it can miss a state that is lower only once they have moved. For the states that count it found none more than 0.03 eV lower.", "With r²SCAN+rVV10, VASP also relaxed the states that are stable or nearly so in a larger supercell, of 100 atoms whose images lie 14.6 Å apart, and corrected them likewise. That changed their energies by +0.37 eV at 0 and +0.19 eV at −2. In that cell they and the perfect crystal were last relaxed with four k-points in place of one, which by itself changed their energies by up to 0.02 eV. DD-RSH-CAM wasn't run in that cell, and its energies at those charges are given the same changes. Any other charge takes the change of the nearest one that was repeated.", "As the Fermi level rises through the gap, the defect's charge goes from 0 to −2. (0/−2) lies 0.17 eV above the valence-band top and 0.44 eV below the conduction-band bottom. It takes more than one electron at once (negative U), and there the charge −1 lies 0.16 eV higher by a hydrogen-like estimate. No positive state was found to be stable in the gap.", "Counting from the valence-band top, the study from r²SCAN+rVV10's energies, in HSE06's gap of 0.8 eV, has (0/−2) at 0.22 eV. That puts (0/−2) 0.54 eV below HSE06's conduction-band bottom.", "The defect's own relaxation in DD-RSH-CAM gained 0.03 eV at 0 and 0.03 eV at −2."]}, "run_times": ["HSE06 single point, with a search for lower states, in our DFT code (50 atoms): 183 s on 8 vCPUs (AMD EPYC).", "HSE06 relaxation, with a search for lower states, in our DFT code, 3 runs (50 atoms): 180 to 1,799 s each on 8 vCPUs (AMD EPYC, Intel Xeon).", "HSE06 band edges of the host in our DFT code (10 atoms): 23 s on 16 vCPUs (AMD EPYC).", "HSE06 relaxation of the host's own cell in our DFT code (10 atoms): 131 s on 8 vCPUs (Intel Xeon).", "HSE06 band edges of the host in our DFT code (10 atoms): 117 s on 8 vCPUs (Intel Xeon).", "DD-RSH-CAM single point, with a search for lower states, in our DFT code (50 atoms): 211 s on 8 vCPUs (AMD EPYC).", "DD-RSH-CAM relaxation, with a search for lower states, in our DFT code, 3 runs (50 atoms): 169 to 882 s each on 8 vCPUs (AMD EPYC, Intel Xeon).", "DD-RSH-CAM band edges of the host in our DFT code (10 atoms): 25 s on 16 vCPUs (AMD EPYC).", "DD-RSH-CAM relaxation of the host's own cell in our DFT code (10 atoms): 118 s on 8 vCPUs (Intel Xeon).", "DD-RSH-CAM band edges of the host in our DFT code (10 atoms): 53 s on 8 vCPUs (AMD EPYC).", "HSE06 single point of a reference in our DFT code, 2 runs (2 to 3 atoms): 7 to 22 s each on 8 vCPUs (AMD EPYC).", "r²SCAN+rVV10 single point, with a search for lower states, in our DFT code, 3 runs (50 atoms): 56 to 93 s each on 8 vCPUs (AMD EPYC).", "r²SCAN+rVV10 single point of a reference in our DFT code, 2 runs (2 to 3 atoms): 3 to 12 s each on 8 vCPUs (AMD EPYC)."]}